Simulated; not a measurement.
{"material": "amorphous Hf₀.₈Mg₀.₂O₁.₁N₀.₄₇ on 4H-SiC", "family": "amorphous insulators on GaN and silicon carbide", "design": {"channel": "4H-SiC", "host": "Hf", "guest": "Mg", "share": 0.2, "nitrogen": 0.3}, "what": "one cell of amorphous Hf₀.₈Mg₀.₂O₁.₁N₀.₄₇", "formula": "Hf32Mg8N18O45", "method": "Quenched from the melt with the learned potential PET-MAD, which also gave the vibrations, and relaxed with its cell in r²SCAN (our DFT code). The gap with vibrations is from one snapshot, so its difference from the gap at rest is noisy. A gap is at Γ. It passes over one filled level for every 20 anions, and up to as many empty ones that are spread over fewer than ten atoms. The optical permittivity is from r²SCAN in VASP.", "check_against_measurements": {"summary": "Barriers for holes were compared with 18 photoemission values from three groups, mostly of simple oxides on GaN. A change of insulator within one group's values was 0.63 eV off, against 1.03 eV for predicting no change, but among the metal oxides alone it was hardly better than predicting no change. Barriers for electrons failed the same check (1.6 eV off, no better than no change), and oxynitrides, the interface's own dipole and the other properties are unchecked.", "properties": {"barrier for holes": {"bar": "missed, with an error in a change of 0.63 eV, where 0.5 was allowed and predicting no change gives 1.03", "least_change_taken_as_resolved": "0.65 eV"}}, "failed": {"barrier for electrons": "an error in a change of 1.63 eV, against a bar of 0.50 and 1.60 for predicting no change"}}, "known_limit": "Against 12 measured cases on GaN and SiC, ten of this method's conduction edges were within about 0.8 eV, as often high as low. MgO's was about 3 eV too low, and that of an oxide of Al and Ti 1.5 eV too high. So a change in the barrier for electrons between insulators was no better than predicting none.", "caveats": ["By our own rule, a cell is partly crystallised if its cations' strongest Bragg peak is over half a perfect crystal's. Glassy ones have 0.15 to 0.4 of it, and some lie between.", "The hybrid's gaps of these glasses can miss those of real films by about 2 eV either way. Silica's is 9.9 eV against a measured 8.9 (Afanas'ev and Stesmans, 2000), and MgO's barriers on GaN are 2.3 eV for holes and 0.1 for electrons, against a measured 1.2 and 2.8 (Supardan and colleagues, 2019)."], "quench_ps": 13.8, "partly_crystallised": false, "density_g_cm3": 8.445, "optical_permittivity_zz": 4.742, "gap_ev": {"r2scan": 3.416, "hse06": 4.224, "dielectric_dependent_pbe0": 4.647, "dielectric_dependent_pbe0_with_vibrations": 4.241}, "cations": {"Hf": {"anions_around": 6.094, "median_bond_angstrom": 2.125}, "Mg": {"anions_around": 4.625, "median_bond_angstrom": 2.044}}, "largest_force_left_ev_angstrom": 0.037, "structure_from_learned_potential": {"lattice_angstrom": [[11.085, 0.0, 0.0], [0.0, 11.085, 0.0], [0.0, 0.0, 11.085]], "sites_fractional": [["N", 0.1106, 0.5359, 0.3145], ["N", 0.4102, 0.3204, 0.4316], ["O", 0.1131, 0.8318, 0.2612], ["Hf", 0.7388, 0.9244, 0.277], ["N", 0.2533, 0.1448, 0.5583], ["O", 0.397, 0.1637, 0.213], ["Hf", 0.0356, 0.5053, 0.4776], ["O", 0.4161, 0.499, 0.6286], ["O", 0.8714, 0.8134, 0.3916], ["Hf", 0.1049, 0.2704, 0.8536], ["O", 0.7013, 0.5081, 0.2767], ["N", 0.8345, 0.9264, 0.6582], ["Mg", 0.659, 0.1542, 0.4905], ["Hf", 0.4366, 0.0448, 0.6684], ["O", 0.5655, 0.8568, 0.9279], ["Hf", 0.2525, 0.4112, 0.3333], ["O", 0.4457, 0.8084, 0.2443], ["Hf", 0.7226, 0.6792, 0.3908], ["O", 0.179, 0.3893, 0.5102], ["Hf", 0.931, 0.7623, 0.6601], ["Hf", 0.2036, 0.9897, 0.9379], ["Mg", 0.3878, 0.6009, 0.4756], ["Mg", 0.1956, 0.7353, 0.6261], ["N", 0.6329, 0.8425, 0.4282], ["N", 0.2423, 0.3892, 0.1508], ["Hf", 0.365, 0.1347, 0.3896], ["O", 0.92, 0.4418, 0.1732], ["N", 0.0659, 0.0831, 0.8319], ["Mg", 0.3912, 0.251, 0.8729], ["O", 0.288, 0.6837, 0.7648], ["Hf", 0.832, 0.3249, 0.6371], ["O", 0.598, 0.0129, 0.7543], ["Hf", 0.6423, 0.0262, 0.9391], ["O", 0.7329, 0.7016, 0.6149], ["Mg", 0.6199, 0.566, 0.9296], ["N", 0.7087, 0.7372, 0.2162], ["N", 0.4778, 0.8384, 0.6332], ["Hf", 0.8892, 0.282, 0.0662], ["Hf", 0.7921, 0.5855, 0.1231], ["O", 0.2978, 0.7478, 0.4765], ["Hf", 0.9252, 0.9793, 0.4946], ["Hf", 0.5948, 0.5744, 0.6498], ["Hf", 0.8906, 0.0807, 0.7606], ["Mg", 0.1661, 0.8874, 0.422], ["O", 0.5202, 0.6317, 0.8028], ["Hf", 0.9008, 0.8193, 0.9827], ["N", 0.0458, 0.048, 0.37], ["O", 0.2482, 0.1813, 0.9578], ["Hf", 0.3833, 0.5094, 0.0986], ["Hf", 0.597, 0.3115, 0.0275], ["Hf", 0.1077, 0.5193, 0.11], ["Hf", 0.2788, 0.8248, 0.1684], ["O", 0.0396, 0.3777, 0.9869], ["O", 0.6372, 0.9681, 0.1271], ["O", 0.8779, 0.9195, 0.1584], ["O", 0.2487, 0.6472, 0.1484], ["O", 0.5708, 0.5796, 0.4635], ["N", 0.9841, 0.1204, 0.6022], ["O", 0.5171, 0.3771, 0.1751], ["O", 0.7748, 0.0507, 0.404], ["N", 0.3334, 0.8484, 0.9965], ["N", 0.9388, 0.3424, 0.4773], ["N", 0.0694, 0.866, 0.5809], ["O", 0.7854, 0.2557, 0.2106], ["O", 0.7288, 0.4441, 0.0153], ["O", 0.3936, 0.5301, 0.3082], ["Hf", 0.406, 0.8116, 0.8249], ["N", 0.2432, 0.36, 0.7699], ["O", 0.31, 0.9611, 0.3563], ["Mg", 0.1467, 0.0219, 0.6705], ["Mg", 0.9924, 0.7078, 0.2916], ["O", 0.6819, 0.3269, 0.4385], ["O", 0.063, 0.8949, 0.0136], ["O", 0.7458, 0.1776, 0.6495], ["O", 0.0215, 0.1681, 0.1174], ["O", 0.7131, 0.4532, 0.6899], ["O", 0.0486, 0.6207, 0.6127], ["O", 0.8172, 0.9676, 0.9079], ["O", 0.7517, 0.1981, 0.9724], ["O", 0.2134, 0.0153, 0.1327], ["O", 0.8801, 0.5755, 0.4011], ["Hf", 0.0367, 0.9966, 0.1924], ["Hf", 0.2432, 0.2013, 0.1429], ["O", 0.9298, 0.2873, 0.7814], ["N", 0.4691, 0.4163, 0.9357], ["O", 0.9615, 0.7539, 0.8289], ["N", 0.501, 0.0506, 0.4892], ["Hf", 0.4469, 0.8662, 0.4397], ["O", 0.2465, 0.5326, 0.9664], ["Hf", 0.0847, 0.2001, 0.4753], ["Hf", 0.3414, 0.5143, 0.8163], ["Hf", 0.826, 0.3801, 0.3313], ["Hf", 0.33, 0.3135, 0.6067], ["N", 0.3031, 0.9656, 0.7744], ["O", 0.5186, 0.1596, 0.9624], ["O", 0.1971, 0.2304, 0.3226], ["O", 0.9613, 0.6636, 0.112], ["Hf", 0.5616, 0.7937, 0.1029], ["O", 0.7544, 0.6893, 0.9787], ["O", 0.4498, 0.2215, 0.7082], ["Hf", 0.6581, 0.8772, 0.6123], ["Hf", 0.5425, 0.4186, 0.3494], ["O", 0.5239, 0.6219, 0.0686]]}, "structure_after_r2scan": {"lattice_angstrom": [[10.915, 0.254, -0.168], [0.254, 11.103, 0.024], [-0.168, 0.024, 11.169]], "sites_fractional": [["N", 0.1162, 0.5356, 0.3154], ["N", 0.424, 0.3137, 0.4384], ["O", 0.1111, 0.8343, 0.2634], ["Hf", 0.737, 0.9206, 0.274], ["N", 0.2619, 0.1481, 0.568], ["O", 0.4001, 0.1516, 0.2221], ["Hf", 0.0379, 0.5074, 0.4753], ["O", 0.408, 0.5061, 0.6289], ["O", 0.8738, 0.8193, 0.3872], ["Hf", 0.1034, 0.276, 0.8469], ["O", 0.6983, 0.5077, 0.2783], ["N", 0.8306, 0.9351, 0.6549], ["Mg", 0.652, 0.161, 0.4948], ["Hf", 0.4225, 0.0582, 0.6744], ["O", 0.5717, 0.8493, 0.9258], ["Hf", 0.2557, 0.4056, 0.3318], ["O", 0.4313, 0.8016, 0.2466], ["Hf", 0.7191, 0.6779, 0.3908], ["O", 0.1841, 0.388, 0.5084], ["Hf", 0.9274, 0.7659, 0.6574], ["Hf", 0.2023, 0.9915, 0.9368], ["Mg", 0.3784, 0.5963, 0.4725], ["Mg", 0.1931, 0.7328, 0.6265], ["N", 0.6279, 0.8443, 0.415], ["N", 0.2465, 0.3835, 0.1516], ["Hf", 0.3702, 0.1328, 0.3978], ["O", 0.9263, 0.4391, 0.1741], ["N", 0.0623, 0.0872, 0.8348], ["Mg", 0.3923, 0.2558, 0.8832], ["O", 0.2821, 0.6887, 0.7725], ["Hf", 0.8191, 0.3386, 0.6262], ["O", 0.5894, 0.0054, 0.7557], ["Hf", 0.6433, 0.0173, 0.9384], ["O", 0.7445, 0.7115, 0.5994], ["Mg", 0.6221, 0.5533, 0.9307], ["N", 0.7077, 0.7375, 0.2142], ["N", 0.4996, 0.7955, 0.6322], ["Hf", 0.8906, 0.2888, 0.0578], ["Hf", 0.7914, 0.5898, 0.1238], ["O", 0.2931, 0.7481, 0.4788], ["Hf", 0.9216, 0.985, 0.4922], ["Hf", 0.5854, 0.613, 0.6481], ["Hf", 0.8814, 0.0881, 0.7571], ["Mg", 0.1631, 0.8867, 0.4238], ["O", 0.513, 0.6244, 0.8121], ["Hf", 0.9066, 0.8131, 0.9805], ["N", 0.0399, 0.0536, 0.3691], ["O", 0.2496, 0.1789, 0.9599], ["Hf", 0.3895, 0.5039, 0.0998], ["Hf", 0.6077, 0.3022, 0.0403], ["Hf", 0.1083, 0.5161, 0.1069], ["Hf", 0.2672, 0.8153, 0.1591], ["O", 0.0375, 0.3792, 0.9812], ["O", 0.6284, 0.9631, 0.1223], ["O", 0.8765, 0.9246, 0.1524], ["O", 0.2443, 0.6409, 0.1443], ["O", 0.5657, 0.5855, 0.4625], ["N", 0.9838, 0.1216, 0.6011], ["O", 0.521, 0.3705, 0.1834], ["O", 0.7604, 0.0506, 0.4038], ["N", 0.3476, 0.8405, 0.9998], ["N", 0.9426, 0.3486, 0.4766], ["N", 0.0671, 0.8673, 0.58], ["O", 0.7762, 0.2635, 0.1971], ["O", 0.7357, 0.4364, 0.0185], ["O", 0.3912, 0.5252, 0.3095], ["Hf", 0.4116, 0.8064, 0.8249], ["N", 0.2446, 0.3636, 0.7719], ["O", 0.3062, 0.9666, 0.373], ["Mg", 0.1412, 0.0195, 0.6725], ["Mg", 0.994, 0.7092, 0.291], ["O", 0.695, 0.3283, 0.4435], ["O", 0.0728, 0.8846, 0.014], ["O", 0.7397, 0.188, 0.6531], ["O", 0.0269, 0.1735, 0.122], ["O", 0.7117, 0.4756, 0.6789], ["O", 0.0489, 0.6227, 0.6083], ["O", 0.8193, 0.9637, 0.9034], ["O", 0.762, 0.1951, 0.9632], ["O", 0.2132, 0.0103, 0.1318], ["O", 0.8841, 0.5782, 0.3868], ["Hf", 0.0332, 0.0003, 0.1932], ["Hf", 0.2426, 0.1952, 0.146], ["O", 0.9321, 0.3008, 0.7662], ["N", 0.4731, 0.4139, 0.9454], ["O", 0.9621, 0.7526, 0.8261], ["N", 0.5068, 0.0352, 0.5085], ["Hf", 0.4425, 0.8545, 0.4351], ["O", 0.245, 0.5293, 0.9665], ["Hf", 0.0848, 0.2009, 0.4783], ["Hf", 0.3412, 0.5175, 0.8205], ["Hf", 0.8308, 0.38, 0.3233], ["Hf", 0.3358, 0.325, 0.6114], ["N", 0.3024, 0.9611, 0.7748], ["O", 0.5245, 0.1587, 0.9694], ["O", 0.2, 0.2259, 0.3266], ["O", 0.963, 0.6638, 0.1146], ["Hf", 0.5452, 0.7963, 0.0991], ["O", 0.7625, 0.6805, 0.9737], ["O", 0.4524, 0.2242, 0.7205], ["Hf", 0.6519, 0.8957, 0.6015], ["Hf", 0.5473, 0.4201, 0.3552], ["O", 0.5312, 0.6177, 0.0743]]}, "run_times": ["r²SCAN and HSE06 on the channel's crystal in our DFT code (8 atoms): 8 s on 16 vCPUs (Intel Xeon).", "melt, quench and vibrations of the glass with PET-MAD, 6 runs (103 atoms): 2,665 to 5,043 s each on 4 vCPUs (AMD EPYC).", "r²SCAN relaxation of the glass in our DFT code, 6 runs (103 atoms): 160 to 564 s each on 16 vCPUs (AMD EPYC, Intel Xeon).", "levels of the glass in our DFT code, once with HSE06 and twice with dielectric-dependent PBE0, 6 runs (103 atoms): 505 to 885 s each on 16 vCPUs (AMD EPYC, Intel Xeon).", "melt and quench of the insulator on the channel with PET-MAD, 10 runs (281 atoms): 1,084 to 1,860 s each on 16 vCPUs (AMD EPYC).", "r²SCAN relaxation of the stack in our DFT code, 10 runs (377 atoms): 238 to 1,096 s each on 16 vCPUs (Intel Xeon)."]}